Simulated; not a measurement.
{"formula": "CsErTa6Br18", "space_group": "P-31c", "property": "effective masses", "method": {"name": "r²SCAN+rVV10 without spin–orbit coupling or phonons, as the bare bands' conductivity masses, averaged over each edge's carriers at 300 K", "program": "Our DFT code and BoltzTraP2 26.3.1"}, "notes": ["A carrier's mass is the harmonic mean over directions.", "The distance to the next band is the least at one k-point, among the states within 0.1 eV of the edge.", "A density-of-states mass gives the effective density of states at 300 K, and can lie under the conductivity mass where a band isn't parabolic.", "Spin–orbit coupling on its heavy atoms can change the masses markedly.", "Real 4f levels, which are left out, can lie within the gap, and then take the place of a band edge.", "The remaining notes are on the crystal's structure and ground state.", "Er is calculated as trivalent, with its 4f electrons held in the core, so their moment and levels are left out. Its PAW file is pslibrary's, regenerated with an added f projector that was set by agreement with VASP.", "The gap of a halide in r²SCAN+rVV10 is typically 25 to 35% too narrow, by our tests.", "The ground state's values with spin–orbit coupling are our DFT code's without it, plus the changes that VASP finds in r²SCAN, since our DFT code can't add it with our PAW files that hold 4f electrons in the core."], "caution": "Some of these results are doubtful; see the notes after them.", "values": {"electron_mass_mₑ": 5.2, "electron_masses_by_direction_mₑ": {"in the ab plane": 7.7, "along c": 3.1}, "electron_density_of_states_mass_mₑ": 4.4, "effective_density_of_conduction_states_at_300_K_per_cm3": 2.3e+20, "conduction_bottom_at": "Γ", "distance_to_the_next_conduction_band_eV": 0.0, "hole_mass_mₑ": 2.0, "hole_masses_by_direction_mₑ": {"in the ab plane": 24, "along c": 0.7}, "hole_density_of_states_mass_mₑ": 3.7, "effective_density_of_valence_states_at_300_K_per_cm3": 1.8e+20, "valence_top_at": "Γ", "distance_to_the_next_valence_band_eV": 0.12}, "structure": {"cell": {"a": 9.666, "c": 18.075}, "sites": [["Cs", "2c", "1/3", "2/3", 0.25], ["Er", "2d", "2/3", "1/3", 0.25], ["Ta", "12i", 0.0371, 0.188, 0.565], ["Br", "12i", 0.0448, 0.235, 0.338], ["Br", "12i", 0.0823, 0.4499, 0.6615], ["Br", "12i", 0.1444, 0.4237, 0.0009]], "relaxed_in": "r²SCAN+rVV10", "starting_structure": "a calculated one from the Materials Project"}, "ground_state": {"method": "r²SCAN+rVV10", "program": "our DFT code", "energy_above_hull_meV_per_atom": 0, "magnetic_order_without_4f_moments": "none"}, "notes_on_the_results": {"on_the_method": {"known_error": "We have no test on bands as narrow as its electrons', whose masses depend strongly on the functional, and whose real carriers often hop as small polarons."}}, "run_times": {"this_property": ["Our DFT code, r²SCAN+rVV10 single point with band energies, 6 runs (52 atoms, 12 k-points): from 21 s (bands at 9 k-points) to 5.0 min (bands at 320 k-points) on 16 vCPUs (AMD EPYC), summing to 13 min.", "BoltzTraP2, band interpolation and Boltzmann transport (52 atoms, 14 bands, 253 irreducible k-points): 7 s on 4 vCPUs (AMD EPYC).", "Together these used 3.6 vCPU-hours."]}}